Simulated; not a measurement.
{"formula": "Tl3Sm3HfS8", "space_group": "R-3m", "property": "refractive index and optical absorption", "method": {"name": "r²SCAN+rVV10 by independent particles, moved to HSE06's gap, without excitons, local fields, phonons or spin–orbit coupling", "program": "our DFT code", "known_error": "We have no test with 4f electrons held in the core, and in our tests on 54 other crystals with direct gaps over 1.2 eV, it missed the refractive index measured below the gap by 3% on average."}, "notes": ["If p, d or f levels of Tl form a band edge, spin–orbit coupling mixes them, which can brighten a weak or forbidden transition, though not one that parity forbids, and can shrink the spread between polarisations. The 4f electrons of Sm are held in the core, so every transition from or to them is missing, and the real crystal can absorb light below these onsets.", "The onsets share the error of HSE06's gap. In our tests on six semiconductors with 4f electrons in the core, HSE06's gap was narrower than the measured one, mostly an edge of absorption, by 0.35 eV on average and by up to 0.6.", "Coordinates of k are in the reciprocal axes of the conventional cell.", "The remaining notes are on the crystal's structure and ground state.", "Sm is calculated as trivalent, with its 4f electrons held in the core, so their moment and levels are left out. Its PAW file is pslibrary's, regenerated with an added f projector that was set by agreement with VASP.", "Sm's empty 4f level may really lie below the conduction band, and narrow the gap.", "The gap in r²SCAN+rVV10 is typically 20 to 30% too narrow, by our tests.", "The ground state's values with spin–orbit coupling are our DFT code's without it, plus the changes that VASP finds in r²SCAN, since our DFT code can't add it with our PAW files that hold 4f electrons in the core."], "caution": "Some of these results are doubtful; see the notes after them.", "structure": {"cell": {"a": 7.975, "c": 22.491}, "sites": [["Tl", "9d", 0.5, 0, 0.5], ["Sm", "9e", 0.5, 0, 0], ["Hf", "3a", 0, 0, 0], ["S", "6c", 0, 0, 0.2649], ["S", "18h", 0.1543, 0.8457, 0.0648]], "relaxed_in": "r²SCAN+rVV10", "starting_structure": "a calculated one from the Alexandria database"}, "values": {"refractive_index_at_long_wavelengths": 2.55, "electronic_permittivity": 6.5, "refractive_index_at_589_nm": 2.76, "refractive_index_at_589_nm_by_polarisation": {"across c": 2.74, "along c": 2.81}, "birefringence_at_long_wavelengths": 0.042, "birefringence_at_589_nm": 0.063, "abbe_number": null, "onset_of_direct_absorption_at_1_per_μm_eV": 2.7, "onset_above_band_gap_eV": 1.03, "onset_of_direct_absorption_at_10_per_μm_eV": 3.26, "direct_absorption_at_589_nm_per_μm": 0.015, "efficiency_of_an_ideal_solar_cell_0.5_μm_thick_by_direct_absorption_percent": 7.4}, "ground_state": {"method": "r²SCAN+rVV10", "program": "our DFT code", "energy_above_hull_meV_per_atom": 31, "magnetic_order_without_4f_moments": "none"}, "notes_on_the_results": {"notes": ["Every transition is moved up by 0.41 eV, which makes the least direct gap 1.67 eV, as in HSE06. That is also its band gap.", "The transition across r²SCAN+rVV10's least direct gap, at the zone-boundary point k = (0, 0, 1.5), is weak: its Kane energy 2|p|²/m is 0.01 eV, as a mean over polarisations (0.00 across c and 0.04 along c). The first transition at that point whose mean Kane energy is 1 eV or more lies 1.13 eV higher.", "Direct absorption that is under 1 per μm, but can still matter in a thick piece, begins at the least direct gap of 1.67 eV.", "Some polarisation reaches 1 per μm at 2.64 eV, and at 2.77 eV all of them do, a spread of 0.13 eV. By axis, it is first reached at 2.64 eV across c and 2.77 eV along c.", "Up to 9 eV, the mean ε₂, smoothed by 0.1 eV, has peaks of 9.4 at 4.2 eV and 9.9 at 5.9 eV.", "Light of 589 nm lies above the direct gap, so the index there is the real part of a complex one, which we haven't tested and which can change fast with the wavelength. The mean index rises by 0.2073 from 656 to 486 nm, for an Abbe number of 8.5, which doesn't count, since the crystal absorbs at or near those wavelengths.", "Sunlight (AM1.5G) offers 23.4 mA/cm² above the band gap of 1.67 eV, of which a film 500 nm thick on a mirror, with no reflection at its front, absorbs 6.0. With only the radiative loss of a perfect absorber with that gap, a film's efficiency would be 7.4%."]}, "run_times": {"this_property": ["Our DFT code, HSE06 single point (15 atoms, 50 k-points): 98 s on 16 vCPUs (Intel Xeon).", "Our DFT code, r²SCAN+rVV10 single point with independent-particle optics (15 atoms, 50 k-points, 167 bands, k·p interpolation between the k-points): 2.4 min on 4 vCPUs (Intel Xeon).", "Our DFT code, r²SCAN+rVV10 single point with independent-particle optics (15 atoms, 50 k-points, 1 k-point for the optics, 44 empty bands): 66 s on 4 vCPUs (Intel Xeon).", "Together these used 40 vCPU-minutes."]}}